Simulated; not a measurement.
{"formula": "Na4CdUO6", "space_group": "C2/m", "property": "band gap", "method": {"name": "HSE06, without phonons or spin–orbit coupling, but for the values that name the coupling", "program": "dft", "known_error": "In our three tests on gaps that end in an empty f level, HSE06 without spin–orbit coupling lay 0 to 1.1 eV above the measured optical gap."}, "notes": ["HSE06's band edges were sought on its k-mesh, at points where the ground state's bands lie at or near their edges, and where its own levels pointed to a narrower gap. So a place that symmetry doesn't fix is usually taken from those bands, and is only rough.", "The change that spin–orbit coupling makes to the gap is from HSE06 made self-consistent with it.", "Coordinates of k are in the reciprocal axes of the conventional cell."], "structure": {"cell": {"a": 5.683, "b": 10.219, "c": 5.651, "beta": 109.85}, "sites": [["Na", "4g", 0, 0.3211, 0], ["Na", "4h", 0, 0.1707, 0.5], ["Cd", "2a", 0, 0, 0], ["U", "2d", 0, 0.5, 0.5], ["O", "4i", 0.2804, 0, 0.7196], ["O", "8j", 0.2337, 0.3532, 0.7358]], "relaxed_in": "r²SCAN", "starting_structure": "a calculated one, made by putting other elements into a structure from the Materials Project or the Crystallography Open Database and relaxing it with the learned potential PET-OMat"}, "values": {"band_gap_eV": 3.81, "gap_type": "indirect, but nearly direct", "valence_top_at": "near k = (0.42, 1, −0.29)", "conduction_bottom_at": "zone-boundary point k = (0.5, 0.5, −0.5)", "least_direct_gap_eV": 3.82, "least_direct_gap_at": "near k = (0.42, 1, −0.29)", "band_gap_with_spin_orbit_eV": 3.7, "gap_type_with_spin_orbit": "direct, or nearly so", "least_direct_gap_with_spin_orbit_eV": 3.7}, "ground_state": {"method": "r²SCAN", "program": "dft", "energy_above_hull_meV_per_atom": 16, "band_gap_eV": 2.26, "band_gap_with_spin_orbit_eV": 2.08, "magnetic_order": "none"}, "run_times": {"this_property": ["HSE06 single point with band energies, 2 runs (12 atoms): 28 s (3×3×3 k-mesh, bands at 4 k-points) and 72 s (4×4×4 k-mesh, bands at 3 k-points) on 16 vCPUs (Intel Xeon).", "HSE06+SOC single point with band energies (12 atoms, 3×3×3 k-mesh, bands at 4 k-points): 3.1 min on 16 vCPUs (Intel Xeon).", "Together these used 76 vCPU-minutes."]}}